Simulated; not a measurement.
{"formula": "Hg2PuF8", "space_group": "C2", "property": "refractive index and optical absorption", "method": {"name": "r²SCAN by independent particles, moved to HSE06's gap, without excitons, local fields, phonons or spin–orbit coupling", "program": "dft", "known_error": "We have no test on magnets, and in our tests on 54 other crystals with direct gaps over 1.2 eV, it missed the refractive index measured below the gap by 3% on average."}, "notes": ["Spin–orbit coupling, which is left out, splits a partly filled f shell, and may change the gap and this spectrum markedly.", "The onsets share the error of HSE06's gap. We have no test on such magnets, and in our tests on four magnetic dioxides of actinides HSE06 missed the measured gap by 0.3 eV on average.", "Coordinates of k are in the reciprocal axes of the conventional cell.", "The remaining notes are on the crystal's structure and ground state.", "A partly filled 5f shell has several states in r²SCAN, and a calculation can end in one that is up to 0.1 eV per atom above the lowest, with another gap and another ranking of the magnetic orders. An order of the 5f electrons can distort a crystal far more here than it really does: in our tests it strained a cubic one by 3.5%.", "r²SCAN puts the filled 5f levels of plutonium too high and the empty ones too low, so the real gap may be much wider than r²SCAN's, as it was by 1.5 to 2 eV in our tests of three dioxides.", "With spin–orbit coupling a gap in r²SCAN is usually too narrow, so it needn't be nearer the real one than the gap without.", "r²SCAN can choose the wrong magnetic order, or give one to a crystal that really has none."], "caution": "Some of these results are doubtful; see the notes after them.", "values": {"refractive_index_at_long_wavelengths": 1.68, "electronic_permittivity": 2.83, "refractive_index_at_589_nm": 1.71, "refractive_index_at_589_nm_by_polarisation": {"at 17° from c": 1.69, "at 27° from a": 1.72, "along b": 1.72}, "birefringence_at_long_wavelengths": 0.028, "birefringence_at_589_nm": 0.031, "abbe_number": 36, "onset_of_direct_absorption_at_1_per_μm_eV": 3.72, "onset_above_band_gap_eV": 0.03, "onset_of_direct_absorption_at_10_per_μm_eV": 5.29, "direct_absorption_at_589_nm_per_μm": 0, "efficiency_of_an_ideal_solar_cell_0.5_μm_thick_by_direct_absorption_percent": 0.5}, "structure": {"cell": {"a": 7.483, "b": 11.514, "c": 5.278, "beta": 133.32}, "sites": [["Hg", "2a", 0, 0, 0], ["Hg", "2a", 0, 0.345, 0], ["Pu", "2a", 0, 0.6689, 0], ["F", "4c", 0.1439, 0.4999, 0.9246], ["F", "4c", 0.1883, 0.8303, 0.3515], ["F", "4c", 0.1906, 0.0978, 0.4873], ["F", "4c", 0.2472, 0.2142, 0.0662]], "relaxed_in": "r²SCAN", "starting_structure": "a calculated one, made by putting other elements into a structure from the Materials Project or the Crystallography Open Database and relaxing it with the learned potential PET-OMat"}, "ground_state": {"method": "r²SCAN", "program": "dft", "energy_above_hull_meV_per_atom": 34, "magnetic_order": "ferromagnetic", "kind_of_order_is_decided_in_this_method": false}, "notes_on_the_results": {"notes": ["Every transition is moved up by 2.01 eV, which makes the least direct gap 3.69 eV, as in HSE06. That is also its band gap.", "The transition across r²SCAN's least direct gap, at a point near k = (0.13, 0.03, −0.37), is weak: its Kane energy 2|p|²/m is 0.02 eV, as a mean over polarisations. No transition at that point up to 3.0 eV higher has a mean Kane energy of 1 eV.", "Some polarisation reaches 1 per μm at 3.69 eV, and at 3.78 eV all of them do, a spread of 0.08 eV. The first polarisation lies along b and the last at 28° from c, 90° apart.", "Up to 11 eV, the mean ε₂, smoothed by 0.1 eV, has peaks of 0.30 at 4.1 eV, 2.1 at 7.7 eV and 1.5 at 9.5 eV.", "The shift exceeds the gap that it corrects, so the strength of the absorption near the edge is uncertain. Where that absorption is strong, the index is uncertain too, even at long wavelengths. In a magnet one shift for all transitions is crude, and those within an ion's own shell, which colour many such crystals, are missing. With Pu, spin–orbit coupling could lower the edge by anything from almost nothing to about 1.2 eV, and no value from this spectrum is corrected for that. If p, d or f levels of Hg and Pu form a band edge, spin–orbit coupling mixes them, which can brighten a weak or forbidden transition, though not one that parity forbids, and can shrink the spread between polarisations. r²SCAN misplaces the f levels of Pu, so the transitions from or to them are unreliable.", "The remaining notes are on the crystal's structure and ground state.", "The crystal's relaxation began in space group I-4 with 11 atoms in the primitive cell, and didn't keep that symmetry.", "The ground state's moments on plutonium are the spins alone, without the orbital moments that spin–orbit coupling brings. The real moments on plutonium, and their order, may be quite different, or they may vanish.", "The magnetic order is undecided, since the lowest states are too close to rank with confidence.", "The gap depends on the order: in r²SCAN and on the same k-points, another state, with opposed spins and no net moment, has a gap that is 0.06 eV wider."]}, "run_times": {"this_property": ["HSE06 single point with band energies, 2 runs (11 atoms, 48 k-points, bands at 7 k-points, spin-polarised): 4.8 to 5.9 min each on 16 vCPUs (Intel Xeon).", "PBEsol+U single point, 2 runs (11 atoms, 3×3×3 k-mesh, spin-polarised): 18 to 93 s each on 4 vCPUs (Intel Xeon).", "PBEsol+U search for the lowest filling of the orbitals (11 atoms, 3×3×3 k-mesh, spin-polarised, light settings): 2.3 min on 4 vCPUs (Intel Xeon).", "r²SCAN single point with independent-particle optics, 2 runs (11 atoms, 294 k-points, spin-polarised): 2.5 min (1 k-point for the optics, 29 empty bands) and 7.3 min (48 empty bands, k·p interpolation between the k-points) on 16 vCPUs (Intel Xeon).", "Together these used 5.8 vCPU-hours."]}}